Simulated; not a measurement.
{"formula": "Mg5VCl12", "space_group": "C2/m", "property": "magnetic ground state among collinear orders", "method": {"name": "r²SCAN+U+rVV10 (U = 1 eV on V)", "program": "dft", "known_error": "On oxides and halides with a U in our tests, it told rightly whether a magnet has a net moment or is an antiferromagnet in 158 of 184, missed measured ordered moments by 0.3 μB on average, and gave an order to 10 of 11 that really have none. Its competing phases and elements may have used any of our builds. Put on one zero, their energies agreed within 0.13 meV per atom in nine of ten, but about one magnetic run in fifty ended in another state."}, "notes": ["The moments are spins alone, and a site's is that within a sphere whose radius is about 0.4 of its atom's shortest bond.", "In our tests on five chlorides and bromides, the gap in r²SCAN with a U was up to 1.5 eV too narrow.", "The nearest spins form triangles, whose three spins can't all be opposed. So a non-collinear order, which this search leaves out, may be lower."], "caution": "Some of these results are doubtful; see the notes after them.", "values": {"magnetic_order": "antiferromagnetic", "kind_of_order_is_decided_in_this_method": true, "net_moment_μB_per_formula_unit": 0.0, "site_moments_μB": {"V": [2.5, -2.5]}, "list_of_orders": [{"order": "the ground state's order (spins opposed in 2/3 of the V–V pairs at 6.27 Å and all at 11.84 Å)", "energy_meV_per_magnetic_atom": -0.7}, {"order": "spins opposed in 2/3 of the V–V pairs at 6.27 Å and none at 11.84 Å", "energy_meV_per_magnetic_atom": -0.7}, {"order": "parallel spins", "energy_meV_per_magnetic_atom": 0}, {"order": "spins opposed in none of the V–V pairs at 6.27 Å and all at 11.84 Å", "energy_meV_per_magnetic_atom": 0.0}]}, "structure": {"cell": {"a": 6.27, "b": 10.861, "c": 11.837, "beta": 100.17}, "sites": [["Mg", "2a", 0, 0, 0], ["Mg", "4g", 0, 0.3334, 0], ["Mg", "4h", 0, 0.1667, 0.5], ["V", "2d", 0, 0.5, 0.5], ["Cl", "4i", 0.206, 0, 0.6175], ["Cl", "4i", 0.3725, 0, 0.1175], ["Cl", "8j", 0.2057, 0.3334, 0.6175], ["Cl", "8j", 0.1275, 0.1667, 0.8825]], "relaxed_in": "r²SCAN+U+rVV10 (U = 1 eV on V)", "starting_structure": "a calculated one from the Alexandria database"}, "ground_state": {"method": "r²SCAN+U+rVV10", "program": "dft", "energy_above_hull_meV_per_atom": 0}, "notes_on_the_results": {"notes": ["By their coarse meshes of k-points, the list's energies can be several meV off.", "The lowest orders that were compared lie within 1 meV per magnetic atom of each other, so in this method the crystal would order only below about 10 K, if at all, unless other pairs of spins couple more strongly.", "Spins are opposed in 2/3 of the V–V pairs at 6.27 Å. The spins form alternating (1 1 −1) layers, 5.2 Å apart. With its spins parallel, the net moment is 3.00 μB per formula unit, which counts the spin outside the spheres too.", "This is the lowest state found from 11 collinear starts. The list's distances and energies, per V, are from rougher runs with fewer k-points, on the structure relaxed from parallel spins. With the full k-points, and relaxed only where that promised a gain, this state lies 0.7 meV per V below parallel spins. Relaxing this order promised next to no gain, so its structure is the one to which the parallel start relaxed. The list leaves out the state without moments, which lies at +3012."]}}